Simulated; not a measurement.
{"formula": "Ag2GaBO4", "space_group": "I-4", "property": "phonon spectrum", "method": {"name": "harmonic phonons by finite displacements in r²SCAN", "program": "The DFT code for the forces and phonopy 4.13 for the interpolation, with our own scripts for the force constants and sums", "known_error": "In our tests of r²SCAN on insulators without moments, the highest optical frequency at Γ, without any longitudinal shift, was typically 1.3% from the measured one (91 crystals) and the entropy at 298 K 1.2% (62), with nine in ten within about 6 and 4%, but one soft polar mode was 30% too low."}, "notes": ["The force constants are from frozen waves at 4 distinct wavevectors, on a superlattice that is at least 9 Å across.", "The LO–TO splitting is from Born charges and ε∞ found by perturbation theory with r²SCAN.", "The optical frequencies at Γ are without the shift of the longitudinal modes.", "On a superlattice under 10 Å across the displacements may be off by 5% or more, since it has few of the long waves on which they rest.", "The sums over the modes are given whether or not the crystal survives to each temperature, and leave out anharmonicity and thermal expansion.", "An instability between the calculated wavevectors could be missed, as could a weak one to a uniform strain.", "The Debye temperature is that of a Debye spectrum with the same mean frequency, and can lie far from the usual one, which rests on the sound waves.", "The dispersion's lines are in the reciprocal axes of the conventional cell, and run from Γ up to the wave that doubles the primitive cell. A point with * is interpolated, which is least sure for the lowest branches, and can make a real mode imaginary. At ζ = 0 the longitudinal modes have their shift for that direction. On a superlattice under 10 Å across, a low mode with * can be off by half or more, as one was in our test of HfVGe.", "Wavevectors q are in the reciprocal axes of the conventional cell.", "The remaining notes are on the crystal's structure and ground state.", "r²SCAN puts Cu's and Ag's filled d levels too high, so such a compound's gap is typically 0.8 to 1.5 eV too narrow, and can close."], "structure": {"cell": {"a": 4.894, "c": 7.507}, "sites": [["Ag", "2a", 0, 0, 0], ["Ag", "2c", 0, 0.5, 0.25], ["Ga", "2b", 0, 0, 0.5], ["B", "2d", 0, 0.5, 0.75], ["O", "8g", 0.1277, 0.2842, 0.6385]], "relaxed_in": "r²SCAN", "starting_structure": "a calculated one from the Alexandria database"}, "values": {"has_imaginary_modes": false, "highest_frequency_cm-1": 954, "optical_frequencies_at_gamma_cm-1": [64, 64, 77, 96, 147, 147, 216, 216, 301, 384, 384, 394, 447, 517, 652, 700, 700, 834, 844, 844, 882], "highest_longitudinal_frequency_at_gamma_cm-1": 954, "frequencies_at_zone_boundary_cm-1": {"q = (1/2, 0, 1/2)": [44, 59, 68, 82, 83, 97, 123, 133, 194, 201, 239, 307, 369, 390, 394, 444, 522, 653, 693, 705, 841, 857, 880, 943], "q = (0, 0, 1)": [49, 49, 67, 74, 86, 86, 160, 160, 212, 217, 217, 302, 378, 390, 390, 466, 504, 653, 693, 693, 860, 860, 882, 946], "q = (1/2, 1/2, 0)": [57, 58, 70, 73, 74, 89, 155, 162, 200, 213, 227, 312, 365, 367, 401, 428, 539, 649, 684, 706, 854, 854, 884, 934]}, "dispersion_cm-1": {"(ζ, 0, 0)": {"ζ = 0": [0, 0, 0, 64, 65, 77, 96, 147, 159, 216, 234, 301, 384, 394, 436, 447, 517, 652, 700, 701, 834, 844, 882, 954], "ζ = 1/4*": [31, 39, 65, 69, 79, 88, 116, 142, 156, 203, 232, 304, 379, 392, 420, 445, 523, 654, 695, 701, 838, 845, 887, 947], "ζ = 1/2*": [52, 62, 66, 77, 95, 99, 119, 159, 177, 201, 232, 297, 367, 394, 405, 442, 524, 652, 690, 700, 849, 860, 889, 930], "ζ = 3/4*": [59, 64, 67, 69, 87, 93, 141, 177, 192, 214, 224, 295, 370, 392, 398, 455, 512, 649, 692, 697, 857, 874, 882, 929], "ζ = 1": [49, 49, 67, 74, 86, 86, 160, 160, 212, 217, 217, 302, 378, 390, 390, 466, 504, 653, 693, 693, 860, 860, 882, 946]}, "(ζ, ζ, 0)": {"ζ = 0": [0, 0, 0, 64, 65, 77, 96, 147, 159, 216, 234, 301, 384, 394, 436, 447, 517, 652, 700, 701, 834, 844, 882, 954], "ζ = 1/8*": [28, 31, 59, 66, 70, 80, 107, 149, 154, 215, 226, 303, 379, 391, 428, 447, 523, 652, 697, 702, 836, 845, 885, 950], "ζ = 1/4*": [48, 55, 60, 69, 92, 98, 131, 151, 160, 213, 214, 307, 371, 382, 413, 443, 532, 651, 690, 703, 841, 847, 889, 942], "ζ = 3/8*": [57, 59, 64, 75, 83, 91, 150, 158, 189, 210, 222, 310, 366, 372, 403, 434, 538, 650, 685, 705, 849, 851, 887, 936], "ζ = 1/2": [57, 58, 70, 73, 74, 89, 155, 162, 200, 213, 227, 312, 365, 367, 401, 428, 539, 649, 684, 706, 854, 854, 884, 934]}, "(0, 0, ζ)": {"ζ = 0": [0, 0, 0, 64, 64, 78, 112, 147, 147, 216, 216, 374, 384, 384, 394, 447, 517, 653, 700, 700, 844, 844, 882, 937], "ζ = 1/4*": [24, 24, 52, 67, 67, 77, 120, 150, 150, 215, 215, 363, 385, 385, 392, 450, 516, 652, 699, 699, 847, 847, 881, 938], "ζ = 1/2*": [40, 40, 72, 74, 74, 75, 155, 157, 157, 214, 214, 339, 387, 387, 387, 457, 513, 652, 697, 697, 852, 852, 881, 942], "ζ = 3/4*": [47, 47, 69, 74, 82, 82, 160, 160, 194, 215, 215, 314, 381, 389, 389, 463, 507, 652, 694, 694, 858, 858, 881, 945], "ζ = 1": [49, 49, 67, 74, 86, 86, 160, 160, 212, 217, 217, 302, 378, 390, 390, 466, 504, 653, 693, 693, 860, 860, 882, 946]}}, "density_of_states": {"bin_width_cm-1": 50, "percent_of_modes": [2, 23, 4, 9, 8, 0, 4, 10, 6, 1, 4, 0, 2, 7, 3, 0, 3, 9, 4, 0]}, "mean_frequency_cm-1": 389, "mean_frequency_by_element_cm-1": {"Ag": 85, "Ga": 244, "B": 762, "O": 484}, "debye_temperature_of_the_mean_frequency_K": 746, "widest_gap_cm-1": 128, "branch_groups": [{"branches": 11, "range_cm-1": [0, 239], "kinetic_energy_percent": {"Ag": 54, "O": 25, "Ga": 19}}, {"branches": 5, "range_cm-1": [290, 466], "kinetic_energy_percent": {"O": 80, "Ga": 13}}, {"branches": 1, "range_cm-1": [504, 539], "kinetic_energy_percent": {"O": 97}}, {"branches": 1, "range_cm-1": [647, 655], "kinetic_energy_percent": {"O": 74, "B": 20}}, {"branches": 2, "range_cm-1": [680, 706], "kinetic_energy_percent": {"O": 82, "B": 13}}, {"branches": 3, "range_cm-1": [834, 890], "kinetic_energy_percent": {"B": 50, "O": 49}}, {"branches": 1, "range_cm-1": [922, 954], "kinetic_energy_percent": {"B": 61, "O": 38}}], "zero_point_energy_meV_per_atom": 72.3, "vibrational_free_energy_meV_per_atom": {"50 K": 72, "100 K": 69, "200 K": 56, "298 K": 35, "600 K": -62, "1000 K": -244}, "vibrational_entropy_J_per_K_mol_atoms": {"50 K": 3.2, "100 K": 8.3, "200 K": 16.6, "298 K": 23.2, "600 K": 37.5, "1000 K": 49.5}, "isochoric_heat_capacity_J_per_K_mol_atoms": {"50 K": 5.4, "100 K": 9.5, "200 K": 14.7, "298 K": 18.1, "600 K": 22.5, "1000 K": 24.0}, "isochoric_specific_heat_at_298_K_J_per_g_K": 0.401, "mean_on_site_force_constant_N_per_m": {"Ag": 61, "Ga": 348, "B": 400, "O": 277}, "rms_displacement_along_one_axis_at_298_K_Å": {"Ag": 0.12, "Ga": 0.078, "B": 0.081, "O": 0.098}, "rms_displacement_along_one_axis_at_0_K_Å": {"Ag": 0.047, "Ga": 0.038, "B": 0.052, "O": 0.057}, "rms_displacement_by_axis_at_298_K_Å": {"Ag": {"c": 0.135, "perpendicular to c": 0.111}, "Ga": {"c": 0.082, "perpendicular to c": 0.077}, "B": {"c": 0.085, "perpendicular to c": 0.08}, "O": {"c": 0.107, "perpendicular to c": 0.094}}}, "ground_state": {"method": "r²SCAN", "program": "dft", "energy_above_hull_meV_per_atom": 77, "magnetic_order": "none"}, "notes_on_the_results": {"notes": ["The zone's boundary is listed only where a wave doubles the cell. The softest mode there has 65% of its kinetic energy on Ag, 20% on O and 13% on Ga. O moves furthest."]}, "run_times": {"this_property": ["r²SCAN single point (8 atoms, 576 k-points): 18 s on 4 vCPUs (AMD EPYC).", "r²SCAN single point, 58 runs: from 10 s (8 atoms, 576 k-points) to 28 s (16 atoms, 288 k-points) on 16 vCPUs (AMD EPYC), summing to 19 min.", "r²SCAN DFPT permittivity and Born charges with their ground state (8 atoms, 245 k-points, further k-points of its own for the field's response): 79 s on 4 vCPUs (Intel Xeon Platinum 8488C).", "phonopy, phonon spectrum and thermal properties from given force constants (8 atoms): 3 s on 4 vCPUs (AMD EPYC).", "phonopy, phonon density of states from given force constants (8 atoms): 2 s on 4 vCPUs (AMD EPYC).", "phonopy, phonon dispersion from given force constants (8 atoms): 1 s on 4 vCPUs (AMD EPYC).", "Together these used 5.2 vCPU-hours."]}}